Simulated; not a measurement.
{"formula": "Sc6Ag5Sn", "space_group": "Immm", "property": "Mössbauer parameters", "of": {"nucleus": "119Sn"}, "method": {"name": "r²SCAN", "program": "dft", "known_error": "In our tests its isomer shifts missed 27 measured ones by 0.12 mm/s on average, and its splittings were typically a quarter off, and too large for tin(II)."}, "notes": ["The parameters are for atoms at rest. Velocities are for the γ ray of 23.87 keV. The splitting has the sign of eQVzz, for the excited level's tabulated quadrupole moment Q of −132 mb (Stone, IAEA, INDC(NDS)-0833, 2021).", "The isomer shift is against CaSnO₃ or SnO₂, from the density at the nucleus by a straight line that is fitted to the measured shifts of 27 sites. How well it ranks similar crystals hasn't been tested.", "Spin–orbit coupling is left out, which can move the gradients at and beside Sn. In our tests it moved some heavy elements' by next to nothing, and Bi's in Bi₂Se₃ by over half.", "Where the asymmetry is near 1, the signs and Vzz's axis say little."], "structure": {"cell": {"a": 4.854, "b": 6.909, "c": 14.594}, "sites": [["Sc", "4g", 0, 0.2416, 0], ["Sc", "8l", 0, 0.2546, 0.3302], ["Ag", "2b", 0, 0.5, 0.5], ["Ag", "4i", 0, 0, 0.1654], ["Ag", "4j", 0.5, 0, 0.3323], ["Sn", "2c", 0.5, 0.5, 0]], "relaxed_in": "r²SCAN", "starting_structure": "a calculated one from the Alexandria database"}, "values": {"sites": {"Sn": {"isomer_shift_mm_per_s": 1.83, "quadrupole_splitting_mm_per_s": 0.14, "Vzz_1e21_V_per_m2": -1.56, "asymmetry": 0.81, "Vzz_axis": "along b"}}}, "ground_state": {"method": "r²SCAN", "program": "dft", "energy_above_hull_meV_per_atom": 31, "magnetic_order": "none"}, "notes_on_the_results": {"notes": ["By Löwdin's projections, Sn's valence shell holds 1.47 s and 3.65 p electrons, of which the p orbital along the axis of Vzz holds 1.21 electrons, and the two across it 1.22 each on average. These counts move charge from anions to cations, so they compare only between sites with like neighbours, and to about 0.03 electron. In our tests an imbalance of under 0.2 electron followed the gradient poorly. In a few test crystals an s electron was worth about +3.6 mm/s of shift, and a p electron −0.4."]}, "run_times": {"this_property": ["r²SCAN single point with electric field gradients, 2 runs (12 atoms): 10 s (360 k-points) and 27 s (960 k-points) on 16 vCPUs (AMD EPYC).", "r²SCAN single point (12 atoms, 432 k-points): 21 s on 16 vCPUs (AMD EPYC).", "Together these used 15 vCPU-minutes."]}}